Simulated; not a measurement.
{"formula": "Yb(BH4)2", "space_group": "P4_2/m", "property": "refractive index and optical absorption", "method": {"name": "r²SCAN by independent particles, moved to HSE06's gap, without excitons, local fields, phonons or spin–orbit coupling", "program": "dft", "known_error": "We have no test on compounds of ytterbium, and in our tests on 54 other crystals with direct gaps over 1.2 eV, it missed the refractive index measured below the gap by 3% on average."}, "notes": ["The onsets share the error of HSE06's gap. In our tests on two compounds of divalent ytterbium, HSE06's gap without spin–orbit coupling was 0.3 and 0.85 eV narrower than the measured one.", "HSE06 puts ytterbium's filled 4f levels too high, so a gap that starts from them is too narrow, and far too narrow with the coupling.", "The remaining notes are on the crystal's structure and ground state.", "r²SCAN binds trivalent Yb too weakly, by about 0.6 eV for each Yb atom beyond its usual error, and divalent YbCl₂ by 0.4, in our tests against measurement.", "r²SCAN puts ytterbium's filled 4f states too high, so the real gap may be much wider than r²SCAN's.", "With spin–orbit coupling a gap in r²SCAN is usually too narrow, so it needn't be nearer the real one than the gap without."], "caution": "Some of these results are doubtful; see the notes after them.", "values": {"refractive_index_at_long_wavelengths": 1.78, "electronic_permittivity": 3.18, "refractive_index_at_589_nm": 1.84, "refractive_index_at_589_nm_by_polarisation": {"across c": 1.83, "along c": 1.87}, "birefringence_at_long_wavelengths": 0.033, "birefringence_at_589_nm": 0.04, "abbe_number": 16, "onset_of_direct_absorption_at_1_per_μm_eV": 3.48, "onset_above_band_gap_eV": 0.12, "onset_of_direct_absorption_at_10_per_μm_eV": 3.63, "direct_absorption_at_589_nm_per_μm": 0, "efficiency_of_an_ideal_solar_cell_0.5_μm_thick_by_direct_absorption_percent": 1.4}, "structure": {"cell": {"a": 6.632, "c": 4.323}, "sites": [["Yb", "2c", 0, 0.5, 0], ["B", "4j", 0.2769, 0.1855, 0], ["H", "4j", 0.0943, 0.1701, 0], ["H", "4j", 0.3354, 0.0115, 0], ["H", "8k", 0.2763, 0.6638, 0.2707]], "relaxed_in": "r²SCAN", "starting_structure": "a calculated one from the Open Quantum Materials Database"}, "ground_state": {"method": "r²SCAN", "program": "dft", "energy_above_hull_meV_per_atom": 14, "magnetic_order": "none"}, "notes_on_the_results": {"notes": ["The shift to HSE06's gap, of 2.27 eV, is probably set by d or f levels. It would then be false for the other transitions, and this spectrum far from the real one.", "Every transition is moved up by 2.27 eV, which makes the least direct gap 3.40 eV, as in HSE06. The band gap in HSE06 is 3.36 eV, and without phonons nothing is absorbed between the two.", "The transition across r²SCAN's least direct gap, at Γ, is weak: its Kane energy 2|p|²/m is 0.06 eV, as a mean over polarisations (0.09 across c and 0.00 along c). That is summed over the 3 transitions within about 0.03 eV of the lowest. No transition at that point up to 3.0 eV higher has a mean Kane energy of 1 eV.", "The polarisations' onsets lie close together: their spread, from where one reaches 1 per μm to where all do, is 0.02 eV.", "Up to 10 eV, the mean ε₂, smoothed by 0.1 eV, has peaks of 2.7 at 3.9 eV, 1.3 at 5.3 eV, 0.64 at 7.7 eV and 2.9 at 9.1 eV.", "The shift exceeds the gap that it corrects, so the strength of the absorption near the edge is uncertain. r²SCAN misplaces the f levels of Yb, so the transitions from or to them are unreliable.", "Spin–orbit coupling, which is left out, narrows the least direct gap by 0.62 eV, and may move the onsets by as much. A solar cell's efficiency could be far from this one.", "The remaining notes are on the crystal's structure and ground state.", "The crystal's relaxation began in space group P-4 with 22 atoms in the primitive cell, and ended within 0.03 Å of the higher symmetry of space group P4_2/m.", "The crystal lies 14 meV per atom above another structure of this formula, one built by analogy with a form of CaB₂H₈, in space group C2/c."]}, "run_times": {"this_property": ["HSE06 single point with band energies (22 atoms, 108 k-points, bands at 6 k-points): 2.3 min on 16 vCPUs (Intel Xeon).", "r²SCAN single point with independent-particle optics (22 atoms, 90 k-points, 45-point k-mesh for the optics, 98 bands, k·p interpolation between the k-points): 69 s on 4 vCPUs (Intel Xeon).", "r²SCAN single point with independent-particle optics (22 atoms, 90 k-points, 1 k-point for the optics, 37 empty bands): 22 s on 4 vCPUs (Intel Xeon).", "Together these used 43 vCPU-minutes."]}}